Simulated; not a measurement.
{"formula": "CoNi2Cu", "space_group": "R-3m", "property": "plasma frequency and Fermi velocity", "method": {"name": "r²SCAN", "program": "The DFT code and BoltzTraP2 26.3.1", "known_error": "In our tests on 28 metals, its plasma frequencies missed the measured ones by 13% in the median and were mostly too high, most of all in the magnets Fe and FeSn, at 1.7 and 2.6 times the measured."}, "notes": ["BoltzTraP2 interpolated the bands from 515 irreducible k-points. The sums over the Fermi surface are at 300 K, without spin–orbit coupling. The plasma frequency is Drude's, unscreened. All electrons are taken to have one mean free path λ, which isn't calculated. Correlations that make electrons heavier are left out.", "These are the figures of the magnetic order that is given, and can change much with that order.", "The remaining notes are on the crystal's structure and ground state.", "r²SCAN puts the magnetic metals Cr, Fe and Co too low in energy beside many of their compounds, so one that has been made can seem unstable, most of all where that element is among its competing phases.", "r²SCAN can give a metal moments that are too large, or that the real one lacks, and can choose the wrong order."], "caution": "The crystal's structure or ground state is in some doubt; see the notes after the results.", "structure": {"cell": {"a": 2.47, "c": 24.481}, "sites": [["Co", "3a", 0, 0, 0], ["Ni", "6c", 0, 0, 0.2515], ["Cu", "3b", 0, 0, 0.5]], "relaxed_in": "r²SCAN", "starting_structure": "a calculated one from the Alexandria database"}, "values": {"plasma_frequency_eV": 7.07, "rms_fermi_velocity_1e5_m_per_s": 5.01, "resistivity_times_mean_free_path_1e-16_ohm_m2": 5.96, "lowest_plasma_frequency_eV": 6.2, "highest_plasma_frequency_eV": 7.46, "resistivity_times_mean_free_path_along_best_axis_1e-16_ohm_m2": 4.98, "resistivity_times_mean_free_path_along_worst_axis_1e-16_ohm_m2": 9.81, "spin_polarisation_of_current_percent": 40}, "ground_state": {"method": "r²SCAN", "program": "dft", "energy_above_hull_meV_per_atom": 38, "magnetic_order": "ferromagnetic", "kind_of_order_is_decided_in_this_method": false}, "notes_on_the_results": {"notes": ["The plasma frequency is 7.46 eV in the ab plane and 6.20 along c, with a root mean square of 7.07.", "The resistivity times λ is 4.98 × 10⁻¹⁶ Ω m² in the ab plane and 9.81 along c, with a harmonic mean of 5.96.", "The mean plasma frequency is 5.90 eV for the majority spin and 3.88 eV for the minority spin, which add in squares. In these sums the two spins have 0.15 and 0.67 states per eV and atom, with root-mean-square velocities of 9.94 and 3.04 × 10⁵ m/s. With one relaxation time, the current's spin polarisation is 40%, in favour of the majority spin.", "The remaining notes are on the crystal's structure and ground state.", "The magnetic order is undecided, since the lowest states are too close to rank with confidence."]}, "run_times": {"this_property": ["r²SCAN single point with band energies, 3 runs (4 atoms, 5,400 k-points, spin-polarised): from 15 s (bands at 320 k-points) to 20 s (bands at 515 k-points) on 16 vCPUs (AMD EPYC), summing to 51 s.", "BoltzTraP2, band interpolation and Boltzmann transport, 2 runs (4 atoms, 11 bands): 20 s (198 irreducible k-points) and 23 s (515 irreducible k-points) on 4 vCPUs (AMD EPYC).", "Together these used 16 vCPU-minutes."]}}